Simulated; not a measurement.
{"step": "CO2* → CO* + O*", "face": "RuAl(110)", "about": "Part of a network of reactions for the thermal atomic layer deposition of RuAl on itself. The slab was cut from the crystal at rev-vdW-DF2's lattice (a = 2.993 Å), and is 6.3 Å thick, with its lowest 50% of atoms held and Al and Ru outermost. In rev-vdW-DF2 its surface energy is 42% above that of the lowest face that was tried, (100), at chemical potentials midway between those of the film's equilibria with its two neighbouring solids. In rev-vdW-DF2's tests of this slab with Cl, CO and an adatom, a finer k-mesh than the energies' moved an energy of adsorption by up to 0.007 eV (0.4%), a wider cell (where the site was the same) by 0.01 eV (0.6%), and more held layers by 0.05 eV (2.7%), where the percentages are of those energies' mean size. The clean slab has no moment in rev-vdW-DF2, but r²SCAN+rVV10 has a magnetic state that is 1 meV an atom lower, which isn't used.", "method": "Plane-wave PAW DFT in our DFT code. rev-vdW-DF2 made the structures and vibrations, from starts that learned potentials proposed, and r²SCAN+rVV10, optB88-vdW and RPBE are single points on those structures. optB88-vdW is close kin to rev-vdW-DF2, so their agreement shows little, and RPBE has no dispersion, so it binds large fragments too weakly. A star marks what is adsorbed. Each fragment is alone in its cell on a clean face, where a film that grows is crowded and rough. Energies are electronic, with no zero-point energy unless they say so. The slab is Al32Ru32, with its lowest 32 atoms held, in a cell of 1.01 nm² by 22.5 Å, with a dipole correction. Its k-mesh is 2×2 shifted for structures and 3×3 for energies, which are extrapolated from a Gaussian smearing of 0.2 eV. Each energy had a search for lower electronic states. rev-vdW-DF2's also tested for a magnet, and the other methods have spin only where it found one. Wavenumbers are with the slab held still, so by the reduced mass the stretch of a bond to one of its atoms is too low, by up to about half where that atom is much the lighter. Reactants and products are each at their lowest found, and apart, from runs that aren't among those timed here. Free molecules and solids were relaxed in rev-vdW-DF2 too, in cells and meshes of their own, and each method has one cutoff for them and the slab. Atoms count as bonded within 1.22 times the sum of their covalent radii plus 0.1 Å, and hollows of different stacking aren't told apart.", "search": "The learned potential PET-MAD began 18 scans and 40 guesses with the bonds half made, and refined the lowest, which it also tried at 24 other places. Another learned potential climbed from 32 copies of the lowest tops. DFT tried 4 of the lowest paths, and a lower one may exist. Moves between sites and conformers are taken to be faster than the step. One calculator jumped between all these structures, which is the likely cause of any warning on its trajectory's energy.", "known_errors": ["Against 15 barriers of small molecules on Ru, Rh, Ir and NiAl, derived from measurements (three are those of functionals that match molecular beams, one of them RPBE), the mean absolute error was 0.41 eV (46% of the mean size) in rev-vdW-DF2, 0.50 (55%) in r²SCAN+rVV10, 0.35 (39%) in optB88-vdW and 0.16 (18%) in RPBE. On average rev-vdW-DF2 put the 7 from the gas 0.56 eV (77%) too low, the 5 splittings on the surface 0.29 eV (31%) too low and the 3 recombinations 0.28 eV (22%) too high. In rev-vdW-DF2, 29 differences between them of over 0.2 eV (0.87 on average) were 58% off, and 86% had the right sign. So rev-vdW-DF2 missed our pass mark (0.2 eV and 25%, with differences under 50% off and 85% right in sign). RPBE met it. Trends between faces are barely tested. No measured case had a halogen, a precursor or a large ligand, or was on Mo or a silicide.", "A random 162 steps were searched again on PET-MAD alone, about three times as hard and from another seed. In rev-vdW-DF2 its top was over 0.1 eV lower (about 14% of a typical barrier) in 24, and that much higher in 11. Only 10 of the lower ones were converged saddles that lead to the products, and those were at most 0.5 eV lower.", "As a test of the program alone, VASP made r²SCAN+rVV10 single points on the same structures for 1099 steps of smaller fragments without spin. Its barriers differed from our DFT code's by a mean 0.004 eV (0.6% of their mean size), and by at most 0.03."], "outcome": "The top is a saddle that was converged on DFT's forces, with a negative curvature along its mode. DFT relaxations from its two sides gave the structures before and after it. Those could stop at 0.05 eV/Å, so either may be a shelf and no true minimum.", "top_above_the_reactants_eV": {"rev-vdW-DF2": 0.11, "r²SCAN+rVV10": 0.15, "optB88-vdW": 0.08, "RPBE": 0.15, "range": "0.07 eV, 57% of their mean size (0.07 eV without RPBE)"}, "top_above_the_free_molecule_eV": {"rev-vdW-DF2": -0.54, "r²SCAN+rVV10": -0.65, "optB88-vdW": -0.57, "RPBE": 0.28, "range": "0.93 eV, 182% of their mean size (0.11 eV without RPBE)", "signs": "differ, but only by RPBE's"}, "reaction_energy_eV": {"rev-vdW-DF2": -1.62, "r²SCAN+rVV10": -1.73, "optB88-vdW": -1.66, "RPBE": -1.61, "range": "0.12 eV, 7% of their mean size (0.11 eV without RPBE)", "signs": "agree"}, "rates": {"about": "By transition-state theory, at kT/h over the highest in free energy of the top and the two sides, with no tunnelling, diffusion or count of equivalent paths. Where two fragments meet, a constant is per site, and is to be multiplied by both coverages. The adsorbate's atoms vibrate harmonically on a rigid slab, with imaginary modes and those under 50 cm⁻¹ raised to that, which understates the entropy of what is loosely bound.", "°C": [200, 300, 400], "forward": {"rev-vdW-DF2_zero_point_change_to_the_top_eV": -0.04, "rev-vdW-DF2_prefactor_over_the_top_at_300_°C_per_s": "7.1e+12", "log10_rate_constant_per_s": {"rev-vdW-DF2": [12.0, 12.2, 12.3], "r²SCAN+rVV10": [11.6, 11.9, 12.0], "optB88-vdW": [12.3, 12.5, 12.6], "RPBE": [11.6, 11.8, 12.0], "range": [0.7, 0.7, 0.6], "range_without_RPBE": [0.7, 0.6, 0.6]}}, "backward": {"rev-vdW-DF2_zero_point_change_to_the_top_eV": -0.03, "rev-vdW-DF2_prefactor_over_the_top_at_300_°C_per_s": "4.0e+12", "log10_rate_constant_per_s": {"rev-vdW-DF2": [-5.5, -2.3, -0.1], "r²SCAN+rVV10": [-7.2, -3.7, -1.2], "optB88-vdW": [-5.6, -2.4, -0.2], "RPBE": [-5.8, -2.6, -0.3], "range": [1.7, 1.4, 1.1], "range_without_RPBE": [1.7, 1.4, 1.1]}}, "from_the_gas": {"about": "Of an ideal gas that is trapped at every collision, and then either leaves or takes this step, on 15 sites a nm².", "collisions_per_site_and_s_at_10_Pa": [12000.0, 11000.0, 10000.0], "log10_chance_per_collision": {"rev-vdW-DF2": [0.0, 0.0, 0.0], "r²SCAN+rVV10": [0.0, 0.0, 0.0], "optB88-vdW": [0.0, 0.0, 0.0], "RPBE": [-5.7, -5.2, -4.7], "range": [5.7, 5.2, 4.7], "range_without_RPBE": [0.0, 0.0, 0.0]}}}, "in_rev-vdW-DF2": {"apart": {"CO2*": "O to 1 Al and 1 Ru; C to 1 Al and 1 Ru", "CO*": "C to 1 Ru", "O*": "O to 1 Al and 2 Ru"}, "along_the_path": {"before": {"eV_against_the_top_on_the_structures_mesh": -0.11, "parting_O1–C2_Å": 1.38, "bonded": "O to 1 Al and 1 Ru; C to 1 Al and 1 Ru"}, "top": {"eV_against_the_top_on_the_structures_mesh": 0.0, "parting_O1–C2_Å": 1.62, "bonded": "O to 1 Al and 1 Ru; C to 1 Ru"}, "after": {"eV_against_the_top_on_the_structures_mesh": -1.3, "parting_O1–C2_Å": 2.83, "bonded": "O to 1 Al and 2 Ru; C to 1 Ru"}}, "at_the_top": {"bonds_to_the_slab_Å": {"O1–Al(s)": [1.84], "O1–Ru(s)": [2.1], "C2–Ru(s)": [1.99]}, "own_bonds_Å": {"O1–C2": 1.62, "C2–O3": 1.18}, "bader_charge_e": -1.15, "bader_charges_e": {"O1": -1.11, "C2": 1.07, "O3": -1.11}, "work_function_eV": {"clean": 4.91, "with_it": 5.54}, "d_band_centre_of_the_bonded_atoms_when_clean_eV": -0.83, "largest_move_of_a_slab_atom_Å": 0.23, "wavenumbers_cm-1": "355i 60 120 250 333 383 458 654 1808", "structure_Å": "O1 0.00 0.00 1.41; C2 -1.46 -0.55 1.84; O3 -1.70 -0.56 2.99; Al(s) 0.75 -1.03 0.08; Ru(s) -0.30 1.56 0.03; Ru(s) -2.06 -0.93 -0.02"}}, "notes": ["In RPBE the reactant lies above the free molecule at this structure, so that method's rates here mean little.", "No barrier was sought between the gas and its adsorbed state."], "run_times": ["a search for a fragment's poses with the learned potential PET-MAD (67 atoms): 379 s on 16 vCPUs (AMD EPYC).", "a search for a step's saddles with the learned potential PET-MAD (67 atoms): 728 s on 16 vCPUs (AMD EPYC).", "rev-vdW-DF2 search for a saddle and its ends in our DFT code, with the learned potential PET-MAD choosing the steps, 2 runs (67 atoms): 433 to 694 s each on 16 vCPUs (AMD EPYC, Intel Xeon).", "rev-vdW-DF2 relaxation of a slab in our DFT code (64 atoms): 22 s on 16 vCPUs (AMD EPYC).", "rev-vdW-DF2 single point on a slab in our DFT code, with a search for lower electronic states, 3 runs (64 to 67 atoms): 40 to 566 s each on 16 vCPUs (Intel Xeon).", "r²SCAN+rVV10 single point on a slab in our DFT code, with a search for lower electronic states, 2 runs (64 to 67 atoms): 60 to 99 s each on 16 vCPUs (AMD EPYC).", "optB88-vdW single point on a slab in our DFT code, with a search for lower electronic states, 2 runs (64 to 67 atoms): 36 to 61 s each on 16 vCPUs (Intel Xeon).", "RPBE single point on a slab in our DFT code, with a search for lower electronic states, 2 runs (64 to 67 atoms): 22 to 50 s each on 16 vCPUs (Intel Xeon).", "searches for saddles and their ends with a learned potential, and not DFT (67 atoms): 26 s on one shared H100.", "rev-vdW-DF2 force constants of an adsorbate by finite differences in our DFT code (67 atoms): 293 s on 16 vCPUs (AMD EPYC)."]}